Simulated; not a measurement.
{"formula": "AgZn2GaSe4", "space_group": "I-42m", "property": "point defect", "of": {"defect": "F on Se's site"}, "method": {"name": "r²SCAN supercell at one k-point, searched from several starting structures in PBEsol, corrected for its size, and set against HSE06's band edges", "program": "VASP 6.6.1, with our DFT code for the band edges and the permittivity, and pydefect 0.10.1 for the correction", "known_error": "Twenty donors' levels were 0.15 eV from measured ones on average, but the seven deeper than 0.1 eV were 0.4 off and the worst 1.4; formation energies were 0.5 eV off for Schottky and Frenkel pairs, nearly all in halides, and a like calculation of neutral oxygen vacancies was 0.8 eV off."}, "notes": ["Charges from +1 to −1 were calculated, in a supercell of 48 atoms whose images lie 10.8 Å apart. There, at one mean-value k-point, away from Γ, VASP relaxed twelve defect structures with PBEsol, and then, with r²SCAN, the best at each charge that the defect held. A relaxation stops, often at its first step in the second functional, once it is predicted to gain under 4 meV more in the first or 8 meV in the second, and that gain is counted. One that runs out of steps may have up to 50 meV left. The size correction (after Kumagai and Oba) uses a static permittivity of 10.0 to 10.1 by axis.", "F₂ is taken as no richer than at 1000 K and 1 bar, and all else is at 0 K.", "Only the nearest neighbours are listed, so longer bonds may be left out.", "The remaining notes are on the crystal's structure and ground state.", "r²SCAN puts Cu's and Ag's filled d levels too high, so such a compound's gap is typically 0.6 to 1.1 eV too narrow, and can close."], "caution": "The crystal's structure or ground state is in some doubt; see the notes after the results.", "values": {"host_band_gap_eV": 1.84, "stable_charges": [1, -1], "transition_levels": [{"charges": "+1/-1", "above_valence_band_eV": 1.4, "below_conduction_band_eV": 0.43}], "formation_energy_with_fermi_level_at_valence_band_top_eV": {"+1": 0.52, "0": 2.27, "-1": 3.32}, "formation_energy_with_fermi_level_in_mid_gap_eV": 1.44, "growth_for_these_energies": {"favours_the_defect": "most", "chemical_potentials_from_elements_at_0_K_eV": {"F": -3.57, "Se": -0.63}, "in_equilibrium_with": ["the phases into which the crystal would decompose, in its place", "elemental Ag", "solid ZnSe from the Materials Project", "solid AgGaSe₂ from the Materials Project", "solid GaF₃ from the Materials Project", "solid ZnGa₂Se₄ from the Materials Project"]}, "capture_of_a_carrier": {"charge_before": -1, "captures": "hole", "zero_phonon_line_eV": 1.05, "relaxation_energy_eV": 0.4, "mean_phonon_energy_meV": 18, "huang_rhys_factor": 21.7, "classical_barrier_to_nonradiative_capture_eV": 0.27, "emission_peak_if_radiative_eV": 0.66, "emission_width_at_300_K_eV": 0.34}}, "structure": {"cell": {"a": 5.823, "c": 11.212}, "sites": [["Ag", "2a", 0, 0, 0], ["Zn", "4d", 0, 0.5, 0.25], ["Ga", "2b", 0, 0, 0.5], ["Se", "8i", 0.2346, 0.2346, 0.3707]], "relaxed_in": "r²SCAN", "starting_structure": "a calculated one from the Materials Project"}, "ground_state": {"method": "r²SCAN", "program": "our DFT code", "energy_above_hull_meV_per_atom": 9, "magnetic_order": "none"}, "notes_on_the_results": {"notes": ["Aligned by the mean electrostatic potential, HSE06's valence-band top lies 0.36 eV below r²SCAN's, and its conduction-band bottom 0.22 eV above r²SCAN's, whose gap is 1.26 eV with the supercell's settings. Unless it is said below, a deep level stays put while those edges move, so its depth changes by that edge's shift.", "The level (+1/−1) takes more than one electron at once (negative U), and there the charge 0 lies 0.35 eV higher.", "At a charge of +1, it has 1 Ga at 1.91 Å and 1 Zn at 2.14 Å, where Se had 1 Ga at 2.42 Å, 2 Zn at 2.47 Å and 1 Ag at 2.62 Å (of which 1 Ag is now 3.48 Å away and 1 Zn is now 3.81 Å away), and lies 0.8 Å off the site. At a charge of −1, it has 2 Zn at 2.01 Å, where Se had 1 Ga at 2.42 Å, 2 Zn at 2.47 Å and 1 Ag at 2.62 Å (of which 1 Ag is now 2.91 Å away and 1 Ga is now 2.95 Å away), and lies 1.2 Å off the site, and one Ag atom has moved 0.9 Å towards the defect's site.", "These energies put the crystal 9 meV per atom above its competing phases of other formulas, which is within the functional's error, so it is taken as level with them, which narrows the chemical potentials' range or fixes them.", "At a charge of −1 the defect can capture a hole from the valence-band top, which frees 1.05 eV. The atoms then move, by 4.2 amu^½ Å in mass-weighted distance, and give 0.40 eV to phonons, so the emission peaks at 0.66 eV. Of that relaxation, 0.07 eV is the correction for the cell's size, mostly for the ions' polarisation beyond it. The motion and its forces are only those within the cell. By the forces that set off that motion, the phonons' mean energy is 18 meV, and so the Huang–Rhys factor is 22. That makes the band 0.20 eV wide at half its height in the cold, and 0.34 eV at 300 K. The two states' parabolas cross 0.27 eV up, which is the classical barrier to capture without light. Any error in HSE06's gap passes into these energies. This capture is at the level (0/−1), 1.05 eV above the valence-band top and 0.78 eV below the conduction-band bottom. That isn't among the levels above, since the state at a charge of 0 misses being stable by 0.35 eV where it comes nearest. In that state, with one unpaired electron and 45% of the atoms' spin on one Ga and one Ag, it has 2 Zn at 2.06 Å and 1 Ag at 2.64 Å, where Se had 1 Ga at 2.42 Å, 2 Zn at 2.47 Å and 1 Ag at 2.62 Å (of which 1 Ga is now 2.99 Å away), and lies 0.9 Å off the site, and one Ag atom has moved 0.9 Å towards the defect's site. Stiff modes rule the phonons' mean energy, so the Huang–Rhys factor is a lower bound. In our tests in GaN, this method's emission peaks were 0.15 to 0.9 eV too low.", "The remaining notes are on the crystal's structure and ground state.", "Learned potentials relaxed some other structures of this formula and put them higher, and DFT didn't calculate them, so one may still be lower."]}, "run_times": {"this_property": ["Our DFT code, r²SCAN single point (8 atoms, 75 k-points): 5 s on 4 vCPUs (Intel Xeon 6975P-C).", "Our DFT code, HSE06 single point (8 atoms, 75 k-points): 35 s on 16 vCPUs (AMD EPYC).", "Our DFT code, r²SCAN single point with band energies (8 atoms, 5×5×5 k-mesh, bands at 4 k-points): 9 s on 4 vCPUs (AMD EPYC).", "Our DFT code, r²SCAN DFPT Γ-point phonons, permittivity and Born charges with their ground state (8 atoms, 147 k-points, 8×8×8 k-mesh for the density and further k-points of its own for the field's response): 74 s on 16 vCPUs (AMD EPYC).", "pydefect, finite-size charge corrections, 12 runs: 2 s each on 4 vCPUs, summing to 24 s.", "Its runs, timed or not, include those on the perfect crystal, and any on an element, but not those behind its hull of competing phases."]}}